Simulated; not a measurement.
{"subject": "A step of wet etching: the Si–O bond of Si(OH)₃–OPO(OH)₂, attacked in water by HF₂⁻ with NH₄⁺, with 3 further water molecules", "context": "The cluster is a free molecule that stands for one site of phosphosilicate glass, with no lattice to hold it. The etchant is met in buffered HF. Clusters and etchants are crossed systematically, so this needn't be a workable etch, and one step's rate isn't a film's etch rate.", "cluster_smiles": "O=P(O)(O)[O:2][Si:1](O)(O)O", "etchant_smiles": "[F-:3].F.[NH4+]", "numbered_atoms": "1 is the centre, 2 leaves it, and 3 or an atom like it attacks. Protons on N, O, S and halogens are free to move, so the names are of the starting forms.", "total_charge": 0, "method": {"search": "A learned potential (OrbMol-v2), with a correction for the solvent that we fitted to DFT, searched at random for the complexes, intermediates and saddles, with protons passing directly or by way of the other molecules. It kept only paths on which the named etchant breaks the named bond, though a water may bind the centre too, and which leave the cluster's other bonds whole. So an attack by another of the molecules, on another bond or on a capping group may be faster. Most of that search ran on a quicker network that we taught to copy the potential, which then refined the lowest. All structures are closed shells, so no path by way of radicals, or of the solid's own electrons and holes, was searched.", "structures_and_vibrations": "B3LYP-D4 in PySCF, in a C-PCM continuum of water with SMD's radii (but at least 2 Å for metals), then converged the lowest candidates, followed each saddle downhill to both its ends by relaxations in short steps, and gave the vibrations, by differences of its forces. Its basis is def2-SVP on H to F, and def2-TZVP on heavier atoms without the main groups' f functions, with diffuse functions on N, chalcogens and halogens. Every structure, vibration and energy here is from DFT or beyond. ", "energies": "Final energies are single points by PySCF, in the def2-TZVPD basis with density fitting, in SMD's continuum of water at 25 °C, with SMD18's radii for Br and I and at least 2 Å for each metal. Elements past Kr have def2's scalar-relativistic core potentials, and there is no other relativity, no spin–orbit coupling and no counterpoise correction. The second continuum is C-PCM, with 1.2 times the van der Waals radii (1.32 Å for H, and at least 2.4 Å for metals) and no surface tensions. The values in a vacuum are on the same structures. There most ions with two or more negative charges don't bind their last electrons, which only the basis holds in. CCSD(T) is a composite estimate of its basis limit in a vacuum, with ωB97M-V's solvation energy added: Hartree–Fock in quadruple zeta, MP2's correlation extrapolated from triple and quadruple zeta (both by PySCF), and Psi4's DLPNO-CCSD(T) less its local MP2 in triple zeta, with its normal cut-offs, but for a tight one on pairs and looser ones on triples. The bases are jun-cc-pV(n+d)Z for H, B to F and Al to Cl, cc-pwCVnZ for the d block, and aug-cc-pwCVnZ less its highest diffuse shell for the heavier p block, with core potentials from Cu on. The d block's outer cores and the heavier p block's d shells are correlated, and other cores are frozen. On 14 small reactions of ours, the local approximation was 0.014 eV (0.6% of their mean size) from canonical CCSD(T) on average, and at most 0.04 eV (3%), and bound every complex a little too weakly.", "charges_and_bond_orders": "Charges, Wiberg's bond orders (both in intrinsic atomic orbitals) and frontier levels are ωB97M-V's in SMD. Atoms are numbered by their lines in that point's own structure, and angles are in degrees.", "free_energies": "A free energy adds to each method's energy the zero-point and thermal terms of a rigid rotor and harmonic oscillator, with Grimme's free-rotor entropy for soft modes, at 1 mol/L. Each state is the lowest arrangement that was found for it, with no symmetry number or entropy of conformers, so values are for one bond. Changes of conformer and of hydrogen bonds, the moves of protons away from an intermediate's centre or within the reactants' and products' complexes, and a metal's uptake of water are all taken to be fast.", "barriers_and_rates": "The barrier is the largest rise in free energy along the path, from the separate reactants, their complex, or any intermediate that is reached before that rise's top. B3LYP-D4, with estimated thermal terms, judges which minima off the path are so reached. But where such a minimum seemed deep enough to raise the barrier, and its way in lay within about 30 kJ/mol of that top, ωB97M-V at 25 °C settles it for all methods. Every method's barrier is along the path that is lowest by ωB97M-V, which needn't be its own lowest. Rates are Eyring's, with no tunnelling or recrossing. The continuum is that of pure water at 25 °C at every temperature, which is a rough stand-in for a hot or concentrated bath, and its own entropy is counted in the energy. Bringing molecules together costs a gas's entropy here, so a barrier from the separate reactants probably grows too fast with temperature, by roughly 15 kJ/mol in 100 K, and these rates give no reliable activation energy."}, "known_errors": "These calculations missed their check against measurements, in every method. On 31 measured rates of molecules in water, ωB97M-V's barriers are 13 kJ/mol (17%) off on average, which is over a hundredfold in rate. It orders 49 of 53 clearly different pairs of molecules' rates rightly, but its differences are about as far off as the measured ones are large. Against 19 etch rates of Si, Ge and their compounds, each taken as one site's barrier, it's 27 kJ/mol (30%) off, and orders only 16 of 21 clear pairs rightly, so it doesn't predict selectivities. Its 22 activation energies are 30 kJ/mol (51%) too low on average. No molecule tested an oxidation, fluoride's attack on Si, or any bond of Si or Ge but Si–O, and nothing tested HfO₂, ZrO₂, a low-k film or any III–V compound but AlN. For Si–O bonds, ωB97M-V's barriers are 13 kJ/mol (19%) too high on average for four methylsiloxanes with H₃O⁺ and OH⁻, but 30 (30%) too low against six etch rates of silica. In our own tests, three new searches in place of the one, with an earlier and less thorough way of following them up, moved 102 barriers by 4 kJ/mol (6%) on average, 13 of them by over 10, and by at most 26. Converging and vibrating the structures again in a triple-zeta basis on every atom moved 21 smaller cases' barriers by 1.2 kJ/mol (1.4%) on average, and by at most 4. The forces leave out the grid's response. Adding it, on a finer grid, moved 34 structures' free energies by 0.3 kJ/mol on average (0.4% of a typical barrier), and by at most 3.", "separate_reactants": {"about": "The zero of every level is the cluster alone at 1 mol/L, and the etchant together with its waters at 1 mol/L, each in the continuum. That leaves out the coming together of HF₂⁻ and NH₄⁺ from a dilute bath, whose free energy is +11 kJ/mol by ωB97M-V at 1 mol/L, from three waters round each.", "cluster": {"centre": "Si6", "centre's_charge": 1.98, "centre's_neighbours": [{"atoms": "Si6–O5", "group": "O(P), which leaves", "length_ang": 1.662, "bond_order": 0.63, "charge": -0.98, "hydrogen_bonds_accepted": 0}, {"atoms": "Si6–O7", "group": "OH", "length_ang": 1.619, "bond_order": 0.78, "charge": -0.9, "hydrogen_bonds_accepted": 0, "angle_from_the_leaving_atom": 111}, {"atoms": "Si6–O8", "group": "OH", "length_ang": 1.632, "bond_order": 0.75, "charge": -0.9, "hydrogen_bonds_accepted": 1, "angle_from_the_leaving_atom": 101}, {"atoms": "Si6–O9", "group": "OH", "length_ang": 1.617, "bond_order": 0.79, "charge": -0.9, "hydrogen_bonds_accepted": 0, "angle_from_the_leaving_atom": 110}], "highest_filled_eV": -11.441, "lowest_empty_eV": 0.511}, "etchant_with_its_waters": {"molecules": "HF₂⁻ + NH₄⁺ + 3 H₂O", "highest_filled_eV": -11.541}}, "mechanism": "associative: the centre takes a new group, and the bond breaks afterwards", "lowest_path_found": [{"point": "the reactants' complex", "molecules": "SiH₄PO₇⁻ + 2 HF + NH₄⁺ + 3 H₂O", "free_energy_at_25_C_kJ_per_mol": {"ωB97M-V": -20.9, "PBE0-D3(BJ)": -35.6, "r²SCAN-D4": -36.0, "LC-ωPBE-D3(BJ)": -24.9, "ωB97M-V in C-PCM": -20.2}, "energy_without_thermal_terms_by_ωB97M-V_kJ_per_mol": -85.3, "centre": "Si6", "centre's_charge": 1.95, "centre's_neighbours": [{"atoms": "Si6–O5", "group": "O(P), which leaves", "length_ang": 1.646, "bond_order": 0.67, "charge": -0.99, "hydrogen_bonds_accepted": 0}, {"atoms": "Si6–O7", "group": "OH", "length_ang": 1.639, "bond_order": 0.73, "charge": -0.89, "hydrogen_bonds_accepted": 1, "angle_from_the_leaving_atom": 105}, {"atoms": "Si6–O8", "group": "OH", "length_ang": 1.62, "bond_order": 0.79, "charge": -0.93, "hydrogen_bonds_accepted": 0, "angle_from_the_leaving_atom": 109}, {"atoms": "Si6–O9", "group": "OH", "length_ang": 1.623, "bond_order": 0.78, "charge": -0.93, "hydrogen_bonds_accepted": 0, "angle_from_the_leaving_atom": 110}], "imaginary_modes_counted_as_real_per_cm": ["23i"]}, {"point": "saddle 1", "what": "Between the two ends of its descents, Si6–F10 forms, H21 moves from F11 to O1 and H27 moves from F10 to O13.", "unstable_mode_per_cm": "187i", "that_mode_mostly_changes": ["Si6–F10"], "free_energy_at_25_C_kJ_per_mol": {"ωB97M-V": 12.5, "PBE0-D3(BJ)": 3.4, "r²SCAN-D4": -3.3, "LC-ωPBE-D3(BJ)": 11.0, "ωB97M-V in C-PCM": 15.1}, "energy_without_thermal_terms_by_ωB97M-V_kJ_per_mol": -57.4, "centre": "Si6", "centre's_charge": 1.92, "centre's_neighbours": [{"atoms": "Si6–O5", "group": "O(P), which leaves", "length_ang": 1.654, "bond_order": 0.65, "charge": -0.98, "hydrogen_bonds_accepted": 0}, {"atoms": "Si6–O7", "group": "OH", "length_ang": 1.68, "bond_order": 0.65, "charge": -0.9, "hydrogen_bonds_accepted": 1, "angle_from_the_leaving_atom": 99}, {"atoms": "Si6–O8", "group": "OH", "length_ang": 1.64, "bond_order": 0.76, "charge": -0.91, "hydrogen_bonds_accepted": 0, "angle_from_the_leaving_atom": 115}, {"atoms": "Si6–O9", "group": "OH", "length_ang": 1.65, "bond_order": 0.73, "charge": -0.9, "hydrogen_bonds_accepted": 1, "angle_from_the_leaving_atom": 116}, {"atoms": "Si6–F10", "group": "F", "length_ang": 2.214, "bond_order": 0.21, "charge": -0.65, "hydrogen_bonds_accepted": 1, "angle_from_the_leaving_atom": 84}], "other_changing_bonds": [{"atoms": "O1–H21", "length_ang": 1.241, "bond_order": 0.39}, {"atoms": "F10–H27", "length_ang": 1.332, "bond_order": 0.25}, {"atoms": "F11–H21", "length_ang": 1.106, "bond_order": 0.43}, {"atoms": "O13–H27", "length_ang": 1.069, "bond_order": 0.57}]}, {"point": "intermediate 1", "what": "an adduct", "molecules": "SiH₅PO₇F⁻ + F⁻ + NH₄⁺ + H₃O⁺ + 2 H₂O", "free_energy_at_25_C_kJ_per_mol": {"ωB97M-V": -26.8, "PBE0-D3(BJ)": -31.4, "r²SCAN-D4": -39.2, "LC-ωPBE-D3(BJ)": -26.1, "ωB97M-V in C-PCM": -27.2}, "energy_without_thermal_terms_by_ωB97M-V_kJ_per_mol": -115.3, "centre": "Si6", "centre's_charge": 1.93, "centre's_neighbours": [{"atoms": "Si6–O5", "group": "O(P), which leaves", "length_ang": 1.77, "bond_order": 0.49, "charge": -0.99, "hydrogen_bonds_accepted": 0}, {"atoms": "Si6–O7", "group": "OH", "length_ang": 1.683, "bond_order": 0.68, "charge": -0.88, "hydrogen_bonds_accepted": 1, "angle_from_the_leaving_atom": 89}, {"atoms": "Si6–O8", "group": "OH", "length_ang": 1.675, "bond_order": 0.69, "charge": -0.89, "hydrogen_bonds_accepted": 1, "angle_from_the_leaving_atom": 89}, {"atoms": "Si6–O9", "group": "OH", "length_ang": 1.687, "bond_order": 0.66, "charge": -0.86, "hydrogen_bonds_accepted": 1, "angle_from_the_leaving_atom": 87}, {"atoms": "Si6–F10", "group": "F", "length_ang": 1.715, "bond_order": 0.5, "charge": -0.65, "hydrogen_bonds_accepted": 0, "angle_from_the_leaving_atom": 178}]}, {"point": "saddle 2", "what": "Between the two ends of its descents, Si6–O5 breaks and H16 moves from O14 to F11.", "unstable_mode_per_cm": "150i", "that_mode_mostly_changes": ["O5–Si6"], "free_energy_at_25_C_kJ_per_mol": {"ωB97M-V": -16.3, "PBE0-D3(BJ)": -21.4, "r²SCAN-D4": -29.2, "LC-ωPBE-D3(BJ)": -14.9, "ωB97M-V in C-PCM": -12.4}, "energy_without_thermal_terms_by_ωB97M-V_kJ_per_mol": -85.8, "centre": "Si6", "centre's_charge": 1.95, "centre's_neighbours": [{"atoms": "Si6–O5", "group": "O(P), which leaves", "length_ang": 2.242, "bond_order": 0.23, "charge": -1.01, "hydrogen_bonds_accepted": 1}, {"atoms": "Si6–O7", "group": "OH", "length_ang": 1.665, "bond_order": 0.68, "charge": -0.88, "hydrogen_bonds_accepted": 1, "angle_from_the_leaving_atom": 82}, {"atoms": "Si6–O8", "group": "OH", "length_ang": 1.644, "bond_order": 0.74, "charge": -0.92, "hydrogen_bonds_accepted": 0, "angle_from_the_leaving_atom": 81}, {"atoms": "Si6–O9", "group": "OH", "length_ang": 1.628, "bond_order": 0.78, "charge": -0.93, "hydrogen_bonds_accepted": 0, "angle_from_the_leaving_atom": 86}, {"atoms": "Si6–F10", "group": "F", "length_ang": 1.649, "bond_order": 0.56, "charge": -0.62, "hydrogen_bonds_accepted": 0, "angle_from_the_leaving_atom": 177}], "other_changing_bonds": [{"atoms": "F11–H16", "length_ang": 1.215, "bond_order": 0.34}, {"atoms": "O14–H16", "length_ang": 1.141, "bond_order": 0.49}]}, {"point": "the products' complex", "molecules": "H₃PO₄ + SiH₃O₃F + F⁻ + NH₄⁺ + 3 H₂O", "free_energy_at_25_C_kJ_per_mol": {"ωB97M-V": -35.2, "PBE0-D3(BJ)": -47.0, "r²SCAN-D4": -52.6, "LC-ωPBE-D3(BJ)": -33.8, "ωB97M-V in C-PCM": -34.8}, "energy_without_thermal_terms_by_ωB97M-V_kJ_per_mol": -107.4, "centre": "Si6", "centre's_charge": 2.01, "centre's_neighbours": [{"atoms": "Si6–O5", "group": "O(P), which leaves", "length_ang": 3.507, "bond_order": 0, "charge": -1.03, "hydrogen_bonds_accepted": 2}, {"atoms": "Si6–O7", "group": "OH", "length_ang": 1.637, "bond_order": 0.73, "charge": -0.89, "hydrogen_bonds_accepted": 1}, {"atoms": "Si6–O8", "group": "OH", "length_ang": 1.622, "bond_order": 0.77, "charge": -0.91, "hydrogen_bonds_accepted": 1}, {"atoms": "Si6–O9", "group": "OH", "length_ang": 1.616, "bond_order": 0.79, "charge": -0.93, "hydrogen_bonds_accepted": 0}, {"atoms": "Si6–F10", "group": "F", "length_ang": 1.603, "bond_order": 0.63, "charge": -0.58, "hydrogen_bonds_accepted": 0}]}], "barrier": {"at_25_C_kJ_per_mol": {"ωB97M-V": 33.4, "PBE0-D3(BJ)": 39.0, "r²SCAN-D4": 32.7, "LC-ωPBE-D3(BJ)": 35.9, "ωB97M-V in C-PCM": 35.3}, "range_over_the_methods_kJ_per_mol": 6.3, "that_range_as_percent_of_ωB97M-V's_barrier": 19, "by_ωB97M-V_it_runs": "from the reactants' complex to saddle 1", "its_parts_by_ωB97M-V_kJ_per_mol": {"energy_in_a_vacuum": -6.0, "the_continuum": 33.9, "zero_point_energy": 2.4, "thermal_enthalpy": -3.0, "minus_T_times_entropy": 6.2}, "the_same_rise_by_the_structures'_B3LYP-D4_kJ_per_mol": 43.9}, "rates": [{"celsius": 25, "barrier_by_ωB97M-V_kJ_per_mol": 33.4, "log10_of_the_rate_per_second_with_1_mol_per_L_of_etchant_with_its_parts_together": {"ωB97M-V": 6.9, "PBE0-D3(BJ)": 6.0, "r²SCAN-D4": 7.1, "LC-ωPBE-D3(BJ)": 6.5, "ωB97M-V in C-PCM": 6.6}}, {"celsius": 80, "barrier_by_ωB97M-V_kJ_per_mol": 34.3, "log10_of_the_rate_per_second_with_1_mol_per_L_of_etchant_with_its_parts_together": {"ωB97M-V": 7.8, "PBE0-D3(BJ)": 7.0, "r²SCAN-D4": 7.9, "LC-ωPBE-D3(BJ)": 7.4, "ωB97M-V in C-PCM": 7.5}}], "net_reaction": {"about": "That bond's reaction with the neutral reagent, between separate molecules in the continuum with no explicit water, each at 1 mol/L but for water, which is pure. Against eight measured equilibria, ωB97M-V's net reactions are 28 kJ/mol (109%) too favourable for the four in which HF replaces a borate's OH, and 6 (47%) off on average for the rest. Against the NBS tables (Wagman et al., J. Phys. Chem. Ref. Data 11, Suppl. 2, 1982), ωB97M-V in SMD hydrates a lone HF 14 kJ/mol (43%) too weakly, and a water 4 kJ/mol (16%) too strongly, which by itself makes the side with HF too high.", "smiles": "F + O=P(O)(O)O[Si](O)(O)O >> O=P(O)(O)O + O[Si](O)(O)F", "free_energy_at_25_C_kJ_per_mol": {"ωB97M-V": -41.6, "PBE0-D3(BJ)": -39.8, "r²SCAN-D4": -44.6, "LC-ωPBE-D3(BJ)": -38.6, "CCSD(T)": -40.9, "ωB97M-V in C-PCM": -37.4}, "energy_without_thermal_terms_by_ωB97M-V_kJ_per_mol": -28.7}, "starts_in_the_search": 9700, "series": ["Si(OH)₃ bound to a glass's dopant through O, in which what changes is the group that leaves", "Si(OH)₃–OPO(OH)₂ with each etchant"], "structures_ang": {"the separate cluster": ["O -0.582 2.115 -0.240", "P 0.172 1.199 -1.285", "O 1.062 1.993 -2.139", "O -0.923 0.339 -2.044", "O 0.894 0.078 -0.455", "Si 0.481 -0.945 0.788", "O 0.092 -2.417 0.239", "O -0.746 -0.121 1.479", "O 1.769 -1.212 1.728", "H -0.997 1.615 0.496", "H -1.496 0.835 -2.657", "H -0.673 -2.530 -0.346", "H -1.244 -0.471 2.234", "H 2.190 -0.479 2.203"], "the reactants' complex": ["O -1.850 -2.262 -0.677", "P -1.055 -1.025 -1.019", "O -1.694 0.301 -0.702", "O -0.700 -1.144 -2.556", "O 0.343 -1.128 -0.263", "Si 1.674 -0.328 0.284", "O 2.636 -0.142 -1.031", "O 2.449 -1.265 1.354", "O 1.259 1.130 0.863", "F 1.134 -1.632 3.611", "F -2.262 -2.956 1.562", "N -0.369 2.533 -1.700", "O -1.143 -1.150 3.205", "O 1.147 0.658 -3.240", "O -1.263 1.136 1.800", "H -1.772 1.904 2.103", "H -0.048 -0.461 -2.896", "H 3.548 0.168 -0.923", "H 2.019 -1.421 2.232", "H 0.377 1.245 1.302", "H -2.081 -2.645 0.580", "H 0.263 2.077 -2.388", "H -0.964 1.776 -1.284", "H -0.949 3.238 -2.166", "H 0.188 2.978 -0.964", "H -1.549 -1.832 2.618", "H 0.089 -1.416 3.416", "H 1.861 0.403 -2.612", "H 1.540 0.650 -4.126", "H -1.604 0.894 0.898", "H -1.224 -0.284 2.718"], "saddle 1": ["O -1.840 -2.274 -0.596", "P -0.972 -1.074 -0.934", "O -1.556 0.282 -0.647", "O -0.643 -1.238 -2.470", "O 0.395 -1.251 -0.159", "Si 1.761 -0.467 0.346", "O 2.443 -0.149 -1.156", "O 2.926 -1.438 0.970", "O 1.558 1.085 0.868", "F 0.938 -0.852 2.365", "F -2.337 -2.980 1.587", "N 0.016 2.508 -1.142", "O -1.385 -1.018 2.945", "O 0.973 0.698 -3.249", "O -2.423 1.012 1.774", "H -1.981 1.839 2.021", "H -0.082 -0.496 -2.860", "H 3.334 0.228 -1.148", "H 2.735 -1.722 1.877", "H 1.178 1.145 1.759", "H -2.099 -2.642 0.560", "H 0.437 2.322 -2.065", "H -0.729 1.789 -0.988", "H -0.358 3.461 -1.099", "H 0.727 2.357 -0.407", "H -1.776 -1.810 2.469", "H -0.350 -0.965 2.687", "H 1.648 0.421 -2.579", "H 1.396 0.611 -4.116", "H -2.108 0.802 0.853", "H -1.825 -0.185 2.534"], "intermediate 1": ["O 2.573 0.463 -0.627", "P 1.289 -0.005 -1.409", "O 1.168 -1.494 -1.475", "O 1.460 0.624 -2.850", "O 0.072 0.655 -0.748", "Si -1.111 1.953 -0.971", "O -0.135 2.615 -2.171", "O -2.255 0.799 -1.376", "O -0.869 2.333 0.655", "F -2.245 3.229 -1.130", "F 2.343 0.065 1.833", "N 1.562 -2.506 1.180", "O 0.006 0.562 2.331", "O -1.146 -1.695 1.770", "O -1.630 -1.861 -0.863", "H 2.039 -1.670 1.576", "H 0.989 1.503 -2.877", "H -0.490 3.398 -2.617", "H -3.141 1.145 -1.559", "H -1.426 3.046 1.002", "H 2.526 0.318 0.385", "H 1.489 -2.362 0.152", "H 2.074 -3.365 1.399", "H 0.602 -2.536 1.568", "H -0.329 1.270 1.682", "H 1.021 0.379 2.128", "H -0.497 -0.300 2.126", "H -1.905 -1.976 2.303", "H -1.423 -1.767 0.811", "H -0.691 -1.876 -1.145", "H -1.921 -0.945 -1.083"], "saddle 2": ["O -1.618 0.011 -2.468", "P -1.212 -0.061 -0.940", "O -1.113 -1.512 -0.521", "O -2.419 0.645 -0.209", "O 0.068 0.734 -0.736", "Si 1.624 1.559 -2.124", "O 0.341 1.582 -3.186", "O 1.670 2.727 -0.968", "O 2.408 0.150 -1.902", "F 2.742 2.255 -3.116", "F -0.657 -0.819 3.251", "N 1.426 -0.059 1.607", "O 1.572 -2.063 -0.521", "O -1.625 -2.399 1.797", "O -2.010 1.267 2.283", "H -1.173 -1.650 2.529", "H -0.991 0.626 -2.947", "H 0.546 1.868 -4.090", "H 1.027 2.600 -0.255", "H 2.020 -0.598 -1.386", "H 0.723 -0.327 2.328", "H 2.115 0.589 2.000", "H -2.836 1.379 2.779", "H 1.895 -0.904 1.254", "H -2.587 -2.430 1.932", "H 1.815 -2.879 -0.984", "H 0.931 0.374 0.796", "H -1.462 -2.035 0.845", "H 0.586 -2.019 -0.549", "H -1.535 0.522 2.725", "H -2.273 0.865 0.773"], "the products' complex": ["O -0.121 -0.024 1.753", "P 1.207 0.609 1.160", "O 2.411 -0.201 1.698", "O 1.340 2.004 1.843", "O 1.138 0.682 -0.340", "Si -2.286 1.316 -0.757", "O -1.961 2.915 -0.890", "O -1.186 0.384 -1.499", "O -2.486 0.998 0.815", "F -3.680 1.019 -1.491", "F 2.458 -2.517 1.111", "N 1.845 -1.897 -1.477", "O -0.058 3.950 0.899", "O -0.979 -2.395 -1.358", "O -0.234 -2.526 1.298", "H 2.458 -1.263 1.442", "H 0.767 2.762 1.459", "H -1.804 3.305 -1.764", "H -0.251 0.477 -1.134", "H -1.704 0.631 1.292", "H 0.735 -2.709 1.250", "H 2.466 -2.111 -2.262", "H 2.211 -2.298 -0.584", "H 1.761 -0.875 -1.334", "H 0.892 -2.269 -1.646", "H -0.538 4.407 1.607", "H -0.752 3.640 0.275", "H -1.645 -2.925 -1.823", "H -1.231 -1.454 -1.492", "H -0.556 -2.590 0.368", "H -0.215 -1.047 1.582"]}, "run_times": ["search by a learned potential (OrbMol-v2) plus a model of solvation (31 atoms): 789 s on 32 vCPUs (Intel Xeon).", "convergence of saddles, with the descents to their ends, by B3LYP-D4 in C-PCM water, in PySCF, 2 runs (31 atoms): 1,027 to 1,186 s each on 16 vCPUs (AMD EPYC, Intel Xeon).", "relaxation of the lowest candidates by B3LYP-D4 in C-PCM water, in PySCF, 5 runs (31 atoms): 446 to 660 s each on 16 vCPUs (AMD EPYC, Intel Xeon).", "vibrations by B3LYP-D4 in C-PCM water, in PySCF, 6 runs (31 atoms): 852 to 1,512 s each on 32 vCPUs (AMD EPYC, Intel Xeon).", "def2-TZVPD single points in PySCF, in four functionals in SMD water, and in ωB97M-V also in C-PCM and a vacuum, 7 runs (31 atoms): 905 to 1,364 s each on 8 vCPUs (AMD EPYC, Intel Xeon).", "search by a learned potential (OrbMol-v2) plus a model of solvation, 2 runs (14 to 17 atoms): 189 to 483 s each on 16 vCPUs (AMD EPYC).", "relaxation of the lowest candidates by B3LYP-D4 in C-PCM water, in PySCF (14 atoms): 173 s on 8 vCPUs (Intel Xeon).", "vibrations by B3LYP-D4 in C-PCM water, in PySCF, 2 runs (14 to 17 atoms): 161 to 196 s each on 16 vCPUs (AMD EPYC).", "relaxation of the lowest candidates by B3LYP-D4 in C-PCM water, in PySCF, 4 runs (2 to 17 atoms): 12 to 150 s each on 4 vCPUs (AMD EPYC).", "search by a learned potential (OrbMol-v2) plus a model of solvation, 3 runs (2 to 8 atoms): 11 to 161 s each on 4 vCPUs (AMD EPYC).", "vibrations by B3LYP-D4 in C-PCM water, in PySCF, 3 runs (2 to 8 atoms): 7 to 79 s each on 4 vCPUs (AMD EPYC).", "def2-TZVPD single points in PySCF, in four functionals in SMD water, and in ωB97M-V also in C-PCM and a vacuum, 5 runs (2 to 17 atoms): 11 to 249 s each on 4 vCPUs (AMD EPYC)."]}